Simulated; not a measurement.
{"formula": "Sr4Th3UN8", "space_group": "R-3m", "property": "orbital make-up of the electronic states", "method": {"name": "r²SCAN, with Löwdin's projections of the states", "program": "our DFT code", "known_error": "In our tests on 61 crystals, our DFT code and VASP agreed within 0.05 eV on a centre and 1 point on a share nine times in ten, but another choice of orbitals often changes a share by 10 to 60% of itself, and typically moves a centre by 0.1 eV, or by 0.3 for an early metal's d and 0.7 for a metal's p."}, "notes": ["Our DFT code projects the states on free atoms' orbitals, made orthogonal by Löwdin's method, and our own script averages over energy, so counts and shares are approximate.", "A shell's centre is the mean energy of the middle 80% of its filled states, over all its element's atoms, and its marks are the means around their 10% and 90% points. Its count includes its share of the bonds, so a formally empty shell has one too.", "What a shell has below the lowest energy that is counted, as in the 2s bands of N, O and F, is left out, so its count can be short.", "Energies are from the Fermi level, and states are counted down to −12 eV. A shell may have gaps between its marks, so its centre is a mean and needn't be a level. Weight in a distant band can pull a mark far out, and the centre too.", "In reality the 5f states of U are much changed by spin–orbit coupling and by correlation, which are left out, so their figures are only a rough guide.", "Densities of states are of both spins, and are converged to about 5%, except beside narrow peaks and in dips. Those at the Fermi level are averaged over about 0.1 eV, so beside a steep edge they take in its tail.", "The rest of the states lies in shells that aren't named, such as most elements' outer s, or in no orbital, as between the atoms. Most metals' empty p shells aren't projected on, so their neighbours' counts and shares take in part of that weight.", "The empty d shell of Sr is projected on for the shares, and not for the counts.", "The d shells of Sr, Th and U are wide enough to take in part of the neighbours' states, so their weight in the filled states and at the Fermi level can be too high.", "The f shell of Th is empty in the free atom, so its count is mixed in from other states, and its weight in the filled states and at the Fermi level depends much on the projection.", "These states are calculated without spin–orbit coupling, which would split Th 5f and Th 6d.", "The remaining notes are on the crystal's structure and ground state.", "A partly filled 5f shell has several states in r²SCAN, and a calculation can end in one that is up to 0.1 eV per atom above the lowest, with another gap and another ranking of the magnetic orders. In our tests, r²SCAN's volumes for metals with moments on uranium ran from 4% too small to 7% too large. In our tests against measurement, r²SCAN bound U₂N₃ too strongly, by 0.12 to 0.15 eV per atom, though it had UN's formation energy right.", "r²SCAN can give a metal moments that are too large, or that the real one lacks, and can choose the wrong order."], "caution": "The crystal's structure or ground state is in some doubt; see the notes after the results.", "values": {"filled_shells": {"Th 6d": {"electrons_per_atom": 1.8, "centre_eV": -3.51, "lower_mark_eV": -4.6, "upper_mark_eV": -1.7}, "Th 5f": {"electrons_per_atom": 0.6, "centre_eV": -2.78, "lower_mark_eV": -4.0, "upper_mark_eV": -2.1}, "U 6d": {"electrons_per_atom": 1.9, "centre_eV": -3.76, "lower_mark_eV": -4.7, "upper_mark_eV": -2.4}, "U 5f": {"electrons_per_atom": 2.6, "centre_eV": -2.09, "lower_mark_eV": -3.6, "upper_mark_eV": -0.9}, "N 2p": {"electrons_per_atom": 4.2, "centre_eV": -3.17, "lower_mark_eV": -4.4, "upper_mark_eV": -2.2}}, "states_at_the_fermi_level_per_eV_per_atom": 0.32, "mean_states_per_eV_per_atom_in_ranges_from_the_fermi_level": {"−1.5 to 0 eV": 0.084, "−0.3 to 0 eV": 0.18, "0 to 0.3 eV": 0.46, "0 to 1.5 eV": 0.7}, "shares_at_the_fermi_level_percent": {"Sr 4d": 34, "U 5f": 29, "Th 6d": 22, "N 2p": 5, "Th 5f": 4, "U 6d": 3, "the rest": 3}, "states_at_the_fermi_level_per_eV_per_atom_of_its_element": {"Sr 4d": 0.44, "Th 6d": 0.37, "Th 5f": 0.072, "U 6d": 0.17, "U 5f": 1.5, "N 2p": 0.03}}, "structure": {"cell": {"a": 7.365, "c": 18.104}, "sites": [["Sr", "3a", 0, 0, 0], ["Sr", "9e", 0.5, 0, 0], ["Th", "9d", 0.5, 0, 0.5], ["U", "3b", 0, 0, 0.5], ["N", "6c", 0, 0, 0.2358], ["N", "18h", 0.1576, 0.8424, 0.5678]], "relaxed_in": "r²SCAN", "starting_structure": "a calculated one from the Alexandria database"}, "ground_state": {"method": "r²SCAN", "program": "our DFT code", "energy_above_hull_meV_per_atom": 9, "magnetic_order": "ferromagnetic", "kind_of_order_is_decided_in_this_method": false}, "notes_on_the_results": {"notes": ["Within 1.5 eV of the Fermi level the density of states, per eV and atom and averaged over about 0.1 eV, is highest (1.13) at +1.00 eV. Unaveraged, it is under 0.002, as in a gap or a very light band, from about −1.68 to −1.13 eV.", "The remaining notes are on the crystal's structure and ground state.", "The ground state's moments on uranium are the spins alone, without the orbital moments that spin–orbit coupling brings. The real moments on uranium, and their order, may be quite different, and in many such metals they vanish.", "The magnetic order is undecided, since the lowest states are too close to rank with confidence.", "The ground state's Fermi level lies about 0.6 eV above a gap of about 0.4 eV, with 1 electron between them for every 16 atoms. DFT can miss strong correlation in the 5f bands of uranium, so the real states at the Fermi level may be quite different."]}, "run_times": {"this_property": ["Our DFT code, r²SCAN single point with density of states, 4 runs (16 atoms, 11×11×11 k-mesh for the density of states, spin-polarised): from 88 s (6×6×6 k-mesh) to 3.9 min (9×9×9 k-mesh) on 16 vCPUs (Intel Xeon), summing to 8.6 min.", "Of these, the runs added for the analysis of the shells (methods run: r²SCAN) used 85 vCPU-minutes.", "Of these, the runs added for the analysis of the Fermi level (methods run: r²SCAN) used 52 vCPU-minutes.", "A calculation may also rest on runs that weren't added for it."]}}